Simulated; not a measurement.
{"formula": "Ba2NH", "space_group": "R-3m", "property": "point defect", "of": {"defect": "Na on Ba's site"}, "method": {"name": "DD-RSH-CAM supercell at one k-point, with the atoms held where r²SCAN left them after a search in PBEsol, and corrected for its size", "program": "VASP 6.6.1, with our DFT code for the band gap and the permittivities, and pydefect 0.10.1 for the correction", "known_error": "Four deep acceptors' levels were 0.4 to 1.2 eV deeper than measured."}, "notes": ["Charges from +3 to −1 were calculated, in a supercell of 48 atoms whose images lie 10.8 Å apart. There, at one mean-value k-point, away from Γ, VASP relaxed 20 defect structures with PBEsol, and then, with r²SCAN, the best at each charge that the defect held. A relaxation stops, often at its first step in the second functional, once it is predicted to gain under 4 meV more in the first or 8 meV in the second, and that gain is counted. One that runs out of steps may have up to 50 meV left. The size correction (after Kumagai and Oba) uses a static permittivity of 15 to 105 by axis.", "Each charge's spin was chosen at a k-point that splits degenerate levels, and in PBEsol unless another came close there, so a higher one may be the true one. Only the nearest neighbours are listed, so longer bonds may be left out.", "The remaining notes are on the crystal's structure and ground state.", "A real form can lie above another if it is made at high pressure or temperature. DFT can also misrank two forms, as r²SCAN puts rutile above anatase, and hcp Co above bcc.", "The gap in r²SCAN is typically 20 to 30% too narrow, by our tests."], "caution": "Some of these results are doubtful; see the notes after them.", "structure": {"cell": {"a": 4.008, "c": 20.714}, "sites": [["Ba", "6c", 0, 0, 0.2609], ["N", "3a", 0, 0, 0], ["H", "3b", 0, 0, 0.5]], "relaxed_in": "r²SCAN", "starting_structure": "a measured one from the Crystallography Open Database"}, "values": {"host_band_gap_eV": 2.41, "stable_charges": [2, -1], "further_charges_may_be_stable": true, "transition_levels": [{"charges": "+2/-1", "above_valence_band_eV": 1.58, "below_conduction_band_eV": 0.83}]}, "ground_state": {"method": "r²SCAN", "program": "our DFT code", "energy_above_hull_meV_per_atom": 13, "magnetic_order": "none"}, "notes_on_the_results": {"notes": ["VASP then ran DD-RSH-CAM on five of the defect's structures and on the perfect cell, with the atoms held. Those are the states that were stable in r²SCAN or might become so, and the hybrid hasn't tested any other charge. The valence-band top is the perfect cell's highest level, moved by r²SCAN's step from its k-point to the true top, and the gap of 2.4 eV is DD-RSH-CAM's by our DFT code. DD-RSH-CAM's share of exact exchange falls from 100% at short range to 17% at long range, which is the inverse of the crystal's electronic permittivity, and is half way between at 0.4 Å.", "A charge of +3 isn't counted, since in r²SCAN the last carrier at +3 lies on the host, and is repelled by the defect.", "As the Fermi level rises through the gap, the defect's charge seems to go from +3 to +2, then −1. (+3/+2) isn't settled, and came out 0.69 eV above the valence-band top and 1.72 eV below the conduction-band bottom. (+2/−1) lies 1.58 eV above the valence-band top and 0.83 eV below the conduction-band bottom. It takes more than one electron at once (negative U), and there the charge +1 lies 0.05 eV higher and 0 lies 0.18 eV higher.", "Counting from the valence-band top, the study from r²SCAN's energies, in HSE06's gap of 2.0 eV, has (+3/+2) at 0.45 eV; (+2/−1) at 1.07 eV. That puts (+3/+2) 1.53 eV and (+2/−1) 0.91 eV below HSE06's conduction-band bottom. Not all of that study's levels are settled.", "At a charge of −1, it has 3 N at 2.74 Å and 3 H at 3.23 to 3.26 Å, where Ba had 3 N at 2.76 Å and 3 H at 3.03 Å, and lies 0.3 Å off the site. At a charge of +2, with one unpaired electron and 76% of the atoms' spin on two N, it has 2 N at 2.30 to 2.82 Å and 2 H at 2.45 to 2.61 Å, where Ba had 3 N at 2.76 Å and 3 H at 3.03 Å (of which 1 N is now 3.53 Å away and 1 H is now 3.35 Å away), and lies 0.5 Å off the site, and one N atom has moved 3.4 Å off its site, and two N have formed a bond of 1.24 Å. At a charge of +3, with two unpaired electrons and 84% of the atoms' spin on two N, it has 3 H at 2.36 to 3.16 Å and 3 N at 2.40 to 2.99 Å, where Ba had 3 N at 2.76 Å and 3 H at 3.03 Å, and lies 0.6 Å off the site, and one N atom has moved 2.5 Å off its site, and two N have formed a bond of 1.25 Å.", "At a charge of +1, DD-RSH-CAM leaves a force of 0.7 eV/Å, net of any in the perfect cell, on an atom of a localised state that misses being stable by 0.05 eV, so that state might gain up to some tenths of an eV by relaxing.", "In r²SCAN another spin lay about as low at a charge of +3. The hybrid wasn't run with that spin, so such a charge may be more stable than it seems here.", "The remaining notes are on the crystal's structure and ground state.", "The crystal lies 13 meV per atom above another structure of this formula, one from OQMD in space group P-3m1."]}, "run_times": {"this_property": ["Our DFT code, r²SCAN DFPT permittivity and Born charges with their ground state (4 atoms, 196 k-points, further k-points of its own for the field's response): 17 s on 4 vCPUs (AMD EPYC).", "Our DFT code, RPA@r²SCAN dielectric matrix at one q-point with its ground state (4 atoms, 4 k-points, 862 empty bands, 150 eV screening cutoff): 9 s on 4 vCPUs (Intel Xeon).", "Our DFT code, DD-RSH-CAM single point (4 atoms, 196 k-points): 27 s on 16 vCPUs (Intel Xeon).", "Our DFT code, DD-RSH-CAM's screened stand-in single point with band energies (4 atoms, 196 k-points, bands at 5 k-points): 40 s on 16 vCPUs (Intel Xeon).", "Our DFT code, r²SCAN single point, 2 runs (4 atoms): 6 s (108 k-points) and 7 s (400 k-points) on 4 vCPUs (AMD EPYC).", "Our DFT code, HSE06 single point with band energies (4 atoms, 196 k-points, bands at 5 k-points): 43 s on 16 vCPUs (AMD EPYC).", "Our DFT code, r²SCAN single point with band energies (4 atoms, 196 k-points, bands at 4 k-points): 6 s on 4 vCPUs (AMD EPYC).", "Our DFT code, r²SCAN DFPT Γ-point phonons, permittivity and Born charges with their ground state (4 atoms, 196 k-points, further k-points of its own for the field's response): 27 s on 4 vCPUs (AMD EPYC).", "Our DFT code, r²SCAN DFPT Γ-point phonons with their ground state (4 atoms, 784 k-points): 12 s on 16 vCPUs (AMD EPYC).", "pydefect, finite-size charge corrections, 26 runs: 2 to 5 s each on 4 vCPUs (AMD EPYC), summing to 63 s.", "Its runs, timed or not, include those on the perfect crystal, and the semilocal search for the defect's structures."]}}